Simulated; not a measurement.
{"formula": "Cs2Tl2ZnF6", "space_group": "C2/m", "property": "spin–orbit splittings at the band edges", "method": {"name": "r²SCAN with spin–orbit coupling", "program": "dft", "known_error": "In our tests on 11 semiconductors with no atom heavier than tellurium, r²SCAN's split-off energies were typically 5% under the measured ones (in Carrier and Wei, arXiv:cond-mat/0403409), while its gaps are usually too narrow, and its spin splittings have had only one test against measurement (Sakano et al., arXiv:1205.3005)."}, "notes": ["The bands, and so the gap, were made self-consistent with spin–orbit coupling, with no atom moved.", "The crystal has an inversion, which with time reversal keeps every level twofold, so no band's spins are split.", "Coordinates of k are in the reciprocal axes of the conventional cell.", "The remaining notes are on the crystal's structure and ground state.", "Without spin–orbit coupling, the gap in r²SCAN of a halide of Tl or Pb is typically about 10% too narrow.", "With spin–orbit coupling a gap in r²SCAN is usually too narrow, so it needn't be nearer the real one than the gap without."], "structure": {"cell": {"a": 7.123, "b": 12.011, "c": 6.195, "beta": 104.31}, "sites": [["Cs", "4g", 0, 0.3419, 0], ["Tl", "4h", 0, 0.1541, 0.5], ["Zn", "2a", 0, 0, 0], ["F", "4i", 0.1641, 0, 0.7444], ["F", "8j", 0.1663, 0.1202, 0.1754]], "relaxed_in": "r²SCAN", "starting_structure": "a calculated one from the Alexandria database"}, "values": {"r²SCAN_gap_without_the_coupling_eV": 3.95, "r²SCAN_gap_with_the_coupling_eV": 3.82, "valence_top_at": "zone-boundary point k = (0, 1, 0.5)", "conduction_bottom_at": "near k = (0.31, 1, 0.08)", "valence_spin_splitting_meV": 0, "valence_spin_splitting_coefficient_α_eV_Å": 0, "conduction_spin_splitting_meV": 0, "conduction_spin_splitting_coefficient_α_eV_Å": 0}, "ground_state": {"method": "r²SCAN", "program": "dft", "energy_above_hull_meV_per_atom": 78, "magnetic_order": "none"}, "notes_on_the_results": {"notes": ["Without the coupling, neither edge is a threefold level that lies clear of the other bands, so no split-off energy is given."]}, "run_times": {"this_property": ["r²SCAN+SOC single point with band energies (11 atoms, 36 k-points, with a search for the band edges over many further k-points): 7 s on 16 vCPUs (AMD EPYC)."]}}